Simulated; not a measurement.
{"formula": "BaNiO2", "space_group": "Cmcm", "property": "lattice thermal conductivity", "of": {"temperature_K": 300}, "method": {"name": "the phonons' Boltzmann equation with three-phonon, four-phonon and isotope scattering, and wave-like tunnelling between branches, on forces from r²SCAN+U", "program": "The DFT code, phono3py 4.13 and FourPhonon 1.3, with our own scripts for the force constants", "known_error": "In our test of r²SCAN near 300 K on 44 crystals that are bonded in three dimensions, it lay typically 13% above single crystals' measured values and 50% above polycrystals', and one in ten was off by a factor of 2."}, "notes": ["The crystal is taken as perfectly ordered, and any mixing of its elements on one kind of site, as in a solid solution, would usually lower the conductivity, and greatly if their masses differ widely.", "The conductivity is a mean over directions, for the perfect lattice as it is at 0 K, whether or not that survives to this temperature.", "The force constants were fitted to the forces in 140 randomly displaced supercells, with Born charges found by perturbation theory with r²SCAN+U.", "The strongest bonds set the cubic forces' share, which says little of a loosely held atom.", "The carriers' medians are weighted by the heat that each mode carries, and that of the free path needn't be the product of the other two. These medians follow whichever modes still carry the heat, so more scattering can raise them.", "The carriers' speed along a direction is only its part that way, and the figures that name no direction are of the mean.", "Branches are counted from the lowest at each wavevector.", "The phonons' mesh has 1,386 wavevectors, and a listed mode's share of the heat is that of all its equivalent wavevectors together. The modes nearest Γ also stand for the longer waves that the mesh misses, so their shares, and those of the lowest frequencies, depend on the mesh.", "Tunnelling between branches is in the conductivity, and is left out of the shares of the heat and of the medians. Tunnelling isn't calculated again for any figure in grains, with one isotope or without four-phonon scattering.", "The grains' walls are taken to scatter every phonon.", "Wavevectors q are in the reciprocal axes of the conventional cell.", "The remaining notes are on the crystal's structure and ground state.", "In a compound of low-spin Fe, Co or Ni without moments, the gap in r²SCAN+U can be too wide as well as too narrow."], "structure": {"cell": {"a": 5.73, "b": 9.231, "c": 4.749}, "sites": [["Ba", "4c", 0, 0.3456, 0.25], ["Ni", "4a", 0, 0, 0], ["O", "8g", 0.2196, 0.0804, 0.25]], "relaxed_in": "r²SCAN+U (U = 2.4 eV on Ni)", "starting_structure": "a calculated one from the Materials Project"}, "values": {"conductivity_W_per_m_K": 5.7, "conductivity_by_axis_W_per_m_K": {"a": 2.6, "b": 2.7, "c": 12}, "isotopically_pure_conductivity_W_per_m_K": 5.9, "conductivity_in_100_nm_grains_W_per_m_K": 5.0, "lattice_thermal_diffusivity_mm2_per_s": 2.6, "isochoric_heat_capacity_MJ_per_m3_K": 2.15, "heat_carriers": {"median_free_path_nm": 9.0, "median_speed_km_per_s": 3.0, "median_lifetime_ps": 2.4, "percent_of_heat_capacity_that_carries_half_the_heat": 5.7}, "heat_carriers_along_the_best_direction": {"median_speed_km_per_s": 3.6, "median_lifetime_ps": 2.2, "percent_of_heat_capacity_that_carries_half_the_heat": 4.1}, "heat_carriers_along_the_worst_direction": {"median_speed_km_per_s": 1.8, "median_lifetime_ps": 3.2, "percent_of_heat_capacity_that_carries_half_the_heat": 1.4}, "frequency_below_which_heat_is_carried_cm-1": {"50%": 188, "90%": 390}, "percent_of_heat_by_frequency_cm-1": {"0 to 100": 33, "100 to 200": 19, "200 to 300": 27, "300 to 400": 11, "400 to 500": 4, "500 to 600": 5}, "percent_of_heat_by_branch": {"1": 5, "2": 11, "3": 7, "4": 6, "5": 5, "6": 4, "7 to 24": 61}, "modes_that_carry_the_most_heat": [{"branch": 4, "at": "q = (1/9, 1/7, 0)", "equivalent_wavevectors": 4, "frequency_cm-1": 41, "speed_km_per_s": 4.9, "lifetime_ps": 20, "percent_of_heat": 1.4}, {"branch": 2, "at": "q = (1/9, 1/7, 0)", "equivalent_wavevectors": 4, "frequency_cm-1": 23, "speed_km_per_s": 2.8, "lifetime_ps": 45, "percent_of_heat": 1.0}, {"branch": 1, "at": "q = (0, 1/7, 0)", "equivalent_wavevectors": 2, "frequency_cm-1": 10, "speed_km_per_s": 2.0, "lifetime_ps": 180, "percent_of_heat": 1.0}, {"branch": 2, "at": "q = (0, 0, 1/11)", "equivalent_wavevectors": 2, "frequency_cm-1": 13, "speed_km_per_s": 2.1, "lifetime_ps": 100, "percent_of_heat": 0.8}, {"branch": 2, "at": "q = (1/9, 0, 0)", "equivalent_wavevectors": 2, "frequency_cm-1": 17, "speed_km_per_s": 2.7, "lifetime_ps": 61, "percent_of_heat": 0.8}, {"branch": 2, "at": "q = (0, 1/7, 0)", "equivalent_wavevectors": 2, "frequency_cm-1": 13, "speed_km_per_s": 2.6, "lifetime_ps": 77, "percent_of_heat": 0.7}, {"branch": 1, "at": "q = (1/9, 0, 1/11)", "equivalent_wavevectors": 4, "frequency_cm-1": 21, "speed_km_per_s": 2.5, "lifetime_ps": 31, "percent_of_heat": 0.6}, {"branch": 4, "at": "q = (1/9, 2/7, 0)", "equivalent_wavevectors": 4, "frequency_cm-1": 60, "speed_km_per_s": 4.6, "lifetime_ps": 11, "percent_of_heat": 0.5}], "heat_capacity_weighted_anharmonic_linewidth_percent_of_frequency": 2.2, "cubic_forces_at_classical_thermal_displacements_percent_of_harmonic": 17, "four_phonon_percent_of_heat_carrying_phonons_scattering": 15, "tunnelling_percent_of_conductivity": 4}, "ground_state": {"method": "r²SCAN+U", "program": "dft", "energy_above_hull_meV_per_atom": 22, "magnetic_order": "none"}, "notes_on_the_results": {"notes": ["The conductivity would be 27% higher without four-phonon scattering, and 6% lower in the relaxation-time approximation.", "Our own correction for the longest sound waves, which phono3py's mesh samples poorly, gives 3% of the conductivity.", "A separate calculation of its harmonic spectrum, by frozen waves, found no imaginary mode at its own wavevectors."]}, "run_times": {"this_property": ["Drawing of randomly displaced supercells: 2 s on 4 vCPUs (AMD EPYC).", "r²SCAN+U single point, 78 runs: from 17 s (32 atoms, 18 k-points) to 75 s (40 atoms, 36 k-points) on 16 vCPUs, summing to 37 min.", "r²SCAN+U single point, 66 runs: from 28 s (24 atoms, 18 k-points) to 91 s (40 atoms, 9 k-points) on 4 vCPUs (AMD EPYC), summing to 56 min.", "r²SCAN+U DFPT permittivity and Born charges with their ground state (8 atoms, 120 k-points, 480-point k-mesh for the field's response in a reduced basis): 66 s on 16 vCPUs (AMD EPYC).", "phono3py and FourPhonon, phonon Boltzmann transport with three-phonon scattering and randomly sampled four-phonon processes, after a fit of force constants to given forces (8 atoms, 1,386 three-phonon q-points): 7.0 min on 16 vCPUs (AMD EPYC).", "Together these used 16 vCPU-hours."]}}